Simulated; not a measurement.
{"fragment": "Mo(CO)6", "formula": "MoC6O6", "covered_by": "O*, 18 in the cell, or 10.8 a nm²", "face": "Mo(321)", "about": "Part of a network of reactions for the thermal atomic layer deposition of Mo on itself. The slab was cut from the crystal at rev-vdW-DF2's lattice (a = 3.149 Å), and is 8.2 Å thick, with its lowest 45% of atoms held. It has narrow (110) terraces, between close-packed steps. In rev-vdW-DF2's tests of this slab with Cl, CO and an adatom, a finer k-mesh than the energies' moved an energy of adsorption by up to 0.02 eV (0.9%), a wider cell (where the site was the same) by 0.010 eV (0.5%), and more held layers by 0.007 eV (0.4%), where the percentages are of those energies' mean size.", "method": "Plane-wave PAW DFT in our DFT code. rev-vdW-DF2 made the structures and vibrations, from starts that learned potentials proposed, and r²SCAN+rVV10, optB88-vdW and RPBE are single points on those structures. optB88-vdW is close kin to rev-vdW-DF2, so their agreement shows little. RPBE has no dispersion, so it binds large fragments too weakly, to the slab and to each other. A star marks what is adsorbed. Energies are electronic, with no zero-point energy unless they say so. PET-MAD ran with D3 dispersion. The slab is Mo99, with its lowest 45 atoms held, in a cell of 1.67 nm² by 27.5 Å, with a dipole correction. Its k-mesh is 2×2 shifted for structures and 2×2 shifted for energies, which are extrapolated from a Gaussian smearing of 0.2 eV. Each energy had a search for lower electronic states. rev-vdW-DF2's also tested for a magnet, and the other methods have spin only where it found one. In a bond or a structure the slab's atoms are marked (s) and the layer's (l), and z is from the slab's highest atom under the layer alone. Atoms count as bonded within 1.22 times the sum of their covalent radii plus 0.1 Å, and hollows of different stacking aren't told apart. Wavenumbers are with the slab held still, so by the reduced mass the stretch of a bond to one of its atoms is too low, by up to about half where that atom is much the lighter. The layer is held still too, so the stretch of a heavy atom's bond to one of its light atoms can be several times too low. The layer's copies are spectators, and whatever the equation names is added to them. Every structure has that same count, which stay whole on the slab but are arranged anew, and its energy is taken against the layer alone, as its own search arranged it, which needn't be the lowest way. What is added can squeeze the spectators into the rest of a small cell, which can cost more than on a wide face at this coverage. Only a metal atom that is added, bare or in a complex, may bond to spectators, and not if one of its ligands is their like. Any other bond to one counts as another species, and so as another step. Whether such a layer would form, or last at a process's temperature, isn't tested here.", "the_layer_alone_in_rev-vdW-DF2": {"copies_by_their_bonds": {"O to 3 Mo": 18}}, "known_errors": ["Against 9 binding energies of H, O and small molecules on Ru, Rh and Ir, derived from measurements, the mean absolute error was 0.33 eV (29% of the mean size) in rev-vdW-DF2, 0.49 (43%) in r²SCAN+rVV10, 0.33 (29%) in optB88-vdW and 0.29 (25%) in RPBE. In rev-vdW-DF2, all of them were too strong. RPBE's error is mostly that of NH₃ and two alkanes, which it binds too weakly or not at all. In rev-vdW-DF2, 7 differences between them of over 0.2 eV (0.61 on average) were 25% off, and 100% had the right sign. So rev-vdW-DF2 missed our pass mark (0.2 eV and 25%, with differences under 50% off and 85% right in sign). Trends between faces are barely tested. No measured case had a halogen, a precursor or a large ligand, or was on Mo or a compound.", "In all 26 whole reactions that were checked against tabulated enthalpies (of metal halides, carbonyls and RuO₄), all four methods put the way from the gaseous precursor to the film too far uphill, by a mean 1.6 to 1.9 eV a molecule (47% to 57% of the mean size). Their spread doesn't show this error, and how it's shared among the steps is unknown.", "That check is of clean faces. Among spectators only two values were checked, water's binding among O on Ru and CO's barrier to burning among O on Rh (with 0.44 of a layer, against the measured 0.5), and the mean absolute error was 0.18 eV (20% of the mean size) in rev-vdW-DF2, 0.33 (37%) in r²SCAN+rVV10, 0.18 (21%) in optB88-vdW and 0.27 (30%) in RPBE. These are too few for a pass.", "A lower arrangement may exist. A fragment that is no step's reactant has seldom had such a start.", "Of 161 random states and tops on covered faces, a search twice as long from another seed found one lower by over 0.1 eV for 29 (18%), by 1.12 eV at most, and only a higher one for 25. It found one for 1 of the 2 that had none.", "In 14 random cases with no spin in the narrower cells, VASP's r²SCAN+rVV10 gave the saddles' heights over their two ends within 0.008 eV of this program's on average (1.0% of their mean size), and 0.04 eV at worst."], "search": "The learned potential PET-MAD relaxed 56 starts, and then 32 changes to the lowest. The starts brought the free molecule down onto the layer or into a hole in it, or took its poses from the clean face, so a lower form may lie behind a barrier. Some were set aside, as it broke up (4 starts). Another learned potential relaxed the lowest again. DFT relaxed 5 of the proposed structures.", "reaction": "Mo(CO)6(g) → Mo(CO)6*", "its_energy_eV": {"covered": {"rev-vdW-DF2": -0.48, "r²SCAN+rVV10": -0.65, "optB88-vdW": -0.68, "RPBE": 0.27, "range": "0.95 eV, 183% of their mean size (0.20 eV without RPBE)", "signs": "differ, but only by RPBE's"}, "clean": {"rev-vdW-DF2": -5.35, "r²SCAN+rVV10": -5.97, "optB88-vdW": -4.94, "RPBE": -2.4}}, "rise_from_the_clean_face_eV": {"rev-vdW-DF2": 4.87, "r²SCAN+rVV10": 5.31, "optB88-vdW": 4.27, "RPBE": 2.67, "range": "2.64 eV, 62% of their mean size (1.04 eV without RPBE)", "signs": "agree"}, "in_rev-vdW-DF2": {"bonded": "no bond to the slab", "bonded_on_the_clean_face": "Mo to 5 Mo; C to 3 Mo (×2); O to 2 Mo (×3); C to 4 Mo; C to 2 Mo", "bonds_to_the_slab_Å": "none, and the nearest contact is 2.94 Å", "own_bonds_Å": {"Mo1–C2": 2.06, "C2–O3": 1.15, "Mo1–C4": 2.07, "C4–O5": 1.15, "Mo1–C6": 2.07, "C6–O7": 1.15, "Mo1–C8": 2.04, "C8–O9": 1.16, "Mo1–C10": 2.06, "C10–O11": 1.15, "Mo1–C12": 2.05, "C12–O13": 1.15}, "bader_charge_e": -0.02, "bader_charges_e": {"Mo1": 1.41, "C2": 0.87, "O3": -1.1, "C4": 0.88, "O5": -1.1, "C6": 0.88, "O7": -1.1, "C8": 0.85, "O9": -1.14, "C10": 0.88, "O11": -1.1, "C12": 0.87, "O13": -1.1}, "work_function_eV": {"the_layer_alone": 5.27, "with_it": 5.17}, "wavenumbers_cm-1": "10 14 26 26 31 40 61 63 65 75 84 86 91 96 102 332 333 335 379 384 386 398 406 418 465 466 467 507 509 511 596 599 601 1941 1982 1988 2005 2009 2099", "to_the_nearest_spectators_Å": ["O5–O(l) 2.99", "O9–O(l) 3.00", "O7–O(l) 3.00"], "structure_Å": "Mo1 0.00 0.00 4.43; C2 1.45 0.63 5.74; O3 2.27 0.98 6.47; C4 -1.48 -0.70 3.17; O5 -2.33 -1.14 2.52; C6 -0.19 1.95 3.76; O7 -0.29 3.05 3.47; C8 1.46 -0.44 3.07; O9 2.31 -0.75 2.35; C10 -1.44 0.39 5.85; O11 -2.24 0.60 6.65; C12 0.19 -1.91 5.17; O13 0.30 -2.97 5.59; O(l) -3.50 0.93 0.70; O(l) 4.12 0.44 0.28; O(l) -1.14 2.33 0.69"}, "notes": ["Mo(CO)6* is bound differently on the clean face (Mo to 5 Mo; C to 3 Mo (×2); O to 2 Mo (×3); C to 4 Mo; C to 2 Mo), so the two faces' values are of unlike states."], "doubts": ["Some of these results are doubtful; see the notes after them."], "notes_on_the_results": {"doubts": ["In rev-vdW-DF2 1 of 5 starts of Mo(CO)6* didn't stay as they were. The lowest of those became Mo(CO)5* + CO*, 0.87 eV above the given state, which may be short-lived.", "In rev-vdW-DF2 2 of 4 starts of Mo(CO)6* on the clean face didn't stay as they were. The lowest of those became Mo(CO)4* + 2 CO*, 1.09 eV below the given state, which may be short-lived."]}, "run_times": ["a search for a fragment's layers with the learned potential PET-MAD (139 atoms): 3,742 s on 16 vCPUs (AMD EPYC).", "anneals by molecular dynamics, and relaxations with a learned potential, and not DFT (117 atoms): 138 s on one shared H100.", "relaxations with a learned potential, and not DFT, 2 runs (117 to 130 atoms): 1 to 2 s each on one shared H100.", "rev-vdW-DF2 relaxation of a slab in our DFT code, 9 runs (117 to 130 atoms): 170 to 1,223 s each on 16 vCPUs (AMD EPYC, Intel Xeon).", "rev-vdW-DF2 single point on a slab in our DFT code, with a search for lower electronic states, 7 runs (117 to 130 atoms): 96 to 1,236 s each on 16 vCPUs (AMD EPYC, Intel Xeon).", "a search for a fragment's poses with the learned potential PET-MAD (112 atoms): 2,072 s on 16 vCPUs (Intel Xeon).", "a search for a fragment's poses among spectators with the learned potential PET-MAD (130 atoms): 1,388 s on 16 vCPUs (AMD EPYC).", "r²SCAN+rVV10 single point on a slab in our DFT code, with a search for lower electronic states, 4 runs (117 to 130 atoms): 433 to 620 s each on 16 vCPUs (AMD EPYC, Intel Xeon).", "optB88-vdW single point on a slab in our DFT code, with a search for lower electronic states, 4 runs (117 to 130 atoms): 94 to 111 s each on 16 vCPUs (AMD EPYC, Intel Xeon).", "RPBE single point on a slab in our DFT code, with a search for lower electronic states, 4 runs (117 to 130 atoms): 64 to 95 s each on 16 vCPUs (AMD EPYC).", "rev-vdW-DF2 force constants of an adsorbate by finite differences in our DFT code, 3 runs (130 atoms): 1,027 to 1,635 s each on 16 vCPUs (AMD EPYC).", "rev-vdW-DF2 relaxation with a molecule's height held in our DFT code, with the learned potential PET-MAD choosing the steps, 2 runs (130 atoms): 537 to 589 s each on 16 vCPUs (AMD EPYC)."]}